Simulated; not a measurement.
{"series": "Core levels of the products of the adsorption of oxidants on dried amorphous SiO₂, with strained, exposed Si and 1.4 free OH per nm²", "what_changes": "the oxidant", "about": "These values are gathered from the members' own records, and the series may have further members that aren't given here. A pair of members is compared in the methods that have both. The methods disagree on it if two put it in opposite orders, each by more than any stated margin, and it's otherwise too close to tell if one is within that margin. Signs are counted likewise. A percentage is null where the mean size is within the margin. Agreement between methods doesn't show that they're right.", "quantities": [{"quantity": "O 1s binding energy from the clean face's vacuum level, in eV", "methods_and_checks": ["Plane-wave PAW DFT in VASP 6.6.1, as the difference of total energies with and without a core hole, corrected on a surface for the hole's periodic images. Each functional takes the same structure, which r²SCAN+rVV10 in our DFT code relaxed, mostly from a learned potential's proposal. Each element's binding energies are tied to one measured line, so the functionals' agreement on their size shows little, and it's their changes between members that test them. The runs have a frozen core, and on our test molecules r²SCAN's 2p shifts of Al, Si, P and S were on average 6 to 7% larger than all-electron PySCF's, by up to 0.6 eV, and some metals' were off by as large a share or more. A small shift whose initial- and final-state parts nearly cancel can be off by a larger one. A member with unlike atoms of an element gives the sort that its note names. Unless the quantity names an element, that atom can be of another element from one member to the next, as the one that binds comes first. Outside metals each face has its own zero, its vacuum level, so a change of binding energy between faces includes that of their potentials, and spectra wouldn't show it as it stands. Members can differ in their site and coverage, and their own records have the known errors."], "members": [{"member": "H2O", "note": "1s of O in OH, bonded to H, and to Si of the surface; its sort is unchecked against measurements", "r²SCAN": 538.86, "HSE06": 538.86, "PBEsol": 538.87}, {"member": "CO2", "note": "1s of O in CO2, bonded to C, and to Si of the surface; its sort is unchecked against measurements", "r²SCAN": 539.0, "HSE06": 539.01, "PBEsol": 538.98}], "agreement": {"margin": 0.1, "all methods": {"on_each_member's_sign": {"agree": 2, "disagree": 0}, "on_each_pair's_order": {"agree": 1, "disagree": 0}}, "HSE06 against r²SCAN": {"on_each_member's_sign": {"agree": 2, "disagree": 0}, "on_each_pair's_order": {"agree": 1, "disagree": 0}, "mean_difference": 0.005, "mean_absolute_difference_as_percent_of_the_mean_size": 0.0, "mean_absolute_difference_in_changes_between_members_as_percent_of_their_mean_size": 7.1}, "PBEsol against r²SCAN": {"on_each_member's_sign": {"agree": 2, "disagree": 0}, "on_each_pair's_order": {"agree": 1, "disagree": 0}, "mean_difference": -0.005, "mean_absolute_difference_as_percent_of_the_mean_size": 0.0, "mean_absolute_difference_in_changes_between_members_as_percent_of_their_mean_size": 21.4}}}, {"quantity": "shift of the named atom's line from the free molecule's, in eV", "methods_and_checks": ["Plane-wave PAW DFT in VASP 6.6.1, as the difference of total energies with and without a core hole, corrected on a surface for the hole's periodic images. Each functional takes the same structure, which r²SCAN+rVV10 in our DFT code relaxed, mostly from a learned potential's proposal. Each element's binding energies are tied to one measured line, so the functionals' agreement on their size shows little, and it's their changes between members that test them. The runs have a frozen core, and on our test molecules r²SCAN's 2p shifts of Al, Si, P and S were on average 6 to 7% larger than all-electron PySCF's, by up to 0.6 eV, and some metals' were off by as large a share or more. A small shift whose initial- and final-state parts nearly cancel can be off by a larger one. A member with unlike atoms of an element gives the sort that its note names. Unless the quantity names an element, that atom can be of another element from one member to the next, as the one that binds comes first. Outside metals each face has its own zero, its vacuum level, so a change of binding energy between faces includes that of their potentials, and spectra wouldn't show it as it stands. Members can differ in their site and coverage, and their own records have the known errors."], "members": [{"member": "H2O", "note": "1s of O in OH, bonded to H, and to Si of the surface; counted from free H2O's O bonded to 2 H; its sort is unchecked against measurements", "r²SCAN": -1.03, "HSE06": -1.04, "PBEsol": -1.03}, {"member": "CO2", "note": "1s of O in CO2, bonded to C, and to Si of the surface; counted from free CO2's O bonded to C; its sort is unchecked against measurements", "r²SCAN": -2.44, "HSE06": -2.42, "PBEsol": -2.44}], "agreement": {"margin": 0.1, "all methods": {"on_each_member's_sign": {"agree": 2, "disagree": 0}, "on_each_pair's_order": {"agree": 1, "disagree": 0}}, "HSE06 against r²SCAN": {"on_each_member's_sign": {"agree": 2, "disagree": 0}, "on_each_pair's_order": {"agree": 1, "disagree": 0}, "mean_difference": 0.005, "mean_absolute_difference_as_percent_of_the_mean_size": 0.9, "mean_absolute_difference_in_changes_between_members_as_percent_of_their_mean_size": 2.1}, "PBEsol against r²SCAN": {"on_each_member's_sign": {"agree": 2, "disagree": 0}, "on_each_pair's_order": {"agree": 1, "disagree": 0}, "mean_difference": 0.0, "mean_absolute_difference_as_percent_of_the_mean_size": 0.0, "mean_absolute_difference_in_changes_between_members_as_percent_of_their_mean_size": 0.0}}}, {"quantity": "shift from the substrate's own line, of a surface atom that the species has changed, in eV", "methods_and_checks": ["Plane-wave PAW DFT in VASP 6.6.1, as the difference of total energies with and without a core hole, corrected on a surface for the hole's periodic images. Each functional takes the same structure, which r²SCAN+rVV10 in our DFT code relaxed, mostly from a learned potential's proposal. Each element's binding energies are tied to one measured line, so the functionals' agreement on their size shows little, and it's their changes between members that test them. The runs have a frozen core, and on our test molecules r²SCAN's 2p shifts of Al, Si, P and S were on average 6 to 7% larger than all-electron PySCF's, by up to 0.6 eV, and some metals' were off by as large a share or more. A small shift whose initial- and final-state parts nearly cancel can be off by a larger one. A member with unlike atoms of an element gives the sort that its note names. Unless the quantity names an element, that atom can be of another element from one member to the next, as the one that binds comes first. Outside metals each face has its own zero, its vacuum level, so a change of binding energy between faces includes that of their potentials, and spectra wouldn't show it as it stands. Members can differ in their site and coverage, and their own records have the known errors."], "members": [{"member": "H2O", "note": "2p3/2 of surface Si bonded to 3 O, and to O of the species; its sort is unchecked against measurements", "r²SCAN": 0.19, "HSE06": 0.21, "PBEsol": 0.22}, {"member": "CO2", "note": "2p3/2 of surface Si bonded to 3 O, and to O of the species; its sort is unchecked against measurements", "r²SCAN": -0.08, "HSE06": -0.06, "PBEsol": -0.07}], "agreement": {"margin": 0.1, "all methods": {"on_each_member's_sign": {"agree": 1, "disagree": 0, "too_close_to_tell": 1}, "on_each_pair's_order": {"agree": 1, "disagree": 0}}, "HSE06 against r²SCAN": {"on_each_member's_sign": {"agree": 1, "disagree": 0, "too_close_to_tell": 1}, "on_each_pair's_order": {"agree": 1, "disagree": 0}, "mean_difference": 0.02, "mean_absolute_difference_as_percent_of_the_mean_size": 14.8, "mean_absolute_difference_in_changes_between_members_as_percent_of_their_mean_size": 0.0}, "PBEsol against r²SCAN": {"on_each_member's_sign": {"agree": 1, "disagree": 0, "too_close_to_tell": 1}, "on_each_pair's_order": {"agree": 1, "disagree": 0}, "mean_difference": 0.02, "mean_absolute_difference_as_percent_of_the_mean_size": 14.8, "mean_absolute_difference_in_changes_between_members_as_percent_of_their_mean_size": 7.4}}}]}